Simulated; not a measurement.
{"property": "binding energies and charge levels of a defect pair", "host": "diamond", "formula": "C", "space_group": "Fd-3m", "defect": "Be on a site of C next to S on a site of C", "symbol": "Be_C–S_C", "method": "The defects' values and the gaps are calculated by DFT, and not measured. The main ones are the hybrid HSE06's, with r²SCAN's beside them where those were obtained. The program is the DFT code, a plane-wave PAW code, at 420 eV, with one mean-value k-point in each supercell. In every functional the cell is held at r²SCAN's lattice, and the host's sites and the distances between them are r²SCAN's. At each charge r²SCAN relaxed many starts in the small cell (sites, bonds made or broken, spins and random moves), and the best of those in the main cell. HSE06 then relaxed the best few at the charges that might be stable, with further starts where a carrier might settle on one atom. In the main cell the lowest states' energies add r²SCAN's change from that k-point to a 2×2×2 mesh. Charged cells have Kumagai and Oba's correction (Phys. Rev. B 89, 195205), by our own code, with the static permittivity. Band edges are the perfect crystal's in the same functional, a hybrid's from a coarse mesh plus r²SCAN's change to a fine one, and they aren't shifted to the measured gap. As a check of the size, r²SCAN's lowest structures were relaxed again in the large cell. There is no spin–orbit coupling, dispersion term or vibrational energy. Each run's spin is collinear and fixed. Open shells with no net spin were tried only on dangling bonds in a covalent crystal, or where some moments had turned over by themselves. Holes on separate anions were mostly tried only with parallel spins, so their net spin is undecided.", "known_error": "Against 60 measured levels of pairs, most of them in Si and none a deep one in an oxide, this method's HSE06 missed by 0.09 eV on average and by at most 0.42, so close levels or spins may be in the wrong order, and 14 of the 60 came out metastable or at or beyond a band's edge. Against 18 measured binding energies HSE06 missed by 0.21 eV on average and by at most 0.74, nearly always binding too strongly. Other functionals' values weren't checked against measurements. Levels in wide-gap oxides and nitrides are probably less sure, since they move with the share of exact exchange. The large cell moved about 95% of r²SCAN's levels and bindings by 0.09 eV or less, though it tends to move a layered host's further. Searching 61 defects again, with three times the random moves, found a lower state in HSE06 for 5 of them, by 0.2 to 0.5 eV, and at 7 of 183 stable charges.", "definitions": "The two parts are nearest neighbours of their kinds of site, and an interstitial lies beside its partner or on an atom beside it. A binding energy is the separate parts' energy less the pair's, so it's positive where they attract. At a fixed charge the parts share it in the cheapest way that their counted states allow, which may leave a hole (h⁺) or an electron (e⁻) to the crystal. At a given Fermi level each has its own stable charge, and electrons come and go at that level. A neutral defect is the lowest of its neutral state and its charged ones with their carriers given to the crystal, at the band's edge or self-trapped. Each charge has the lowest sites, shape and spin that were found for it, so a level may join states on unlike sites. Levels are thermodynamic. Stable charges, structures and unlabelled values are HSE06's. A level at or just beyond an edge is of a localised state, and may lie inside the real gap, above all where HSE06's is too narrow. Another functional's values are for the same charges, from its own valence band, and may lie outside its own gap. They're left out where no such state was obtained in it, or its lowest isn't counted. A state isn't counted if a carrier has over 30% of its weight spread on the far half of the atoms, so shallow, hydrogen-like levels are missing, and such a donor or acceptor shows as charged across the gap. Nor is one in which the host breaks down at an extreme charge, by joining its anions with more holes than the parts bring or by further atoms leaving their sites, though most that have a milder charge's shape do count, as do most pairs with v_O at +2. Such states weren't searched in full. A state's energy is its cell's less the perfect cell's, with its electrons exchanged at the valence band's top and no reservoir for its atoms. Its nearest atoms are in Å from its middle. An atom's moment is the spin in its share of the cell, which can be a neighbour's dangling bond's. A small v is a vacancy.", "notes_with_values_in_HSE06_unless_they_name_another_method": ["Some of these results are doubtful; see the notes after them."], "band_gap_eV": {"HSE06": 5.3, "r2SCAN": 4.36}, "binding_energies": {"at_fixed_charge": [{"reaction": "Be_C(-2) + S_C(+2) → Be_C–S_C(0)", "binding_eV": {"HSE06": 6.09, "r2SCAN": 5.97, "r2SCAN_in_the_large_cell": 6.01}}, {"reaction": "Be_C(-2) + S_C(+1) → Be_C–S_C(-1)", "binding_eV": {"HSE06": 3.54, "r2SCAN": 3.5, "r2SCAN_in_the_large_cell": 3.56}}], "by_fermi_level_in_HSE06": [{"fermi_level": "the valence band's top", "reaction": "Be_C(+1) + S_C(+2) + 3 e⁻ → Be_C–S_C(0)", "binding_eV": {"HSE06": 2.7}}, {"fermi_level": "mid-gap", "reaction": "Be_C(-2) + S_C(+1) → Be_C–S_C(0) + e⁻", "binding_eV": {"HSE06": 5.91}}, {"fermi_level": "the conduction band's bottom", "reaction": "Be_C(-2) + S_C(-1) → Be_C–S_C(-1) + 2 e⁻", "binding_eV": {"HSE06": 1.9}}], "between_neutral_defects_in_HSE06": {"binding_eV": {"HSE06": 9.02}, "with_their_carriers_in_the_crystal": []}, "further_apart_in_r2SCAN": {"charge": 0, "about": "Some pairings beyond nearest neighbours, on the nearest pair's kinds of site, each relaxed once at its spin, with no search. A negative energy means that it's bound more strongly.", "pairings": [{"sites_apart_Å": 2.52, "energy_above_the_nearest_pair_eV": {"r2SCAN": 1.66}}, {"sites_apart_Å": 2.95, "energy_above_the_nearest_pair_eV": {"r2SCAN": 2.6}}, {"sites_apart_Å": 3.56, "energy_above_the_nearest_pair_eV": {"r2SCAN": 3.13}}]}}, "stable_charges_in_HSE06": [0, -1], "charge_transition_levels": [{"transition": "(0/-1)", "above_valence_band_eV": {"HSE06": 5.02, "r2SCAN": 4.35, "r2SCAN_in_the_large_cell": 4.3}, "below_conduction_band_in_HSE06_eV": 0.28}], "levels_at_or_just_beyond_an_edge_in_HSE06": [{"transition": "(+1/0)", "above_valence_band_eV": {"HSE06": -0.05, "r2SCAN": -0.27, "r2SCAN_in_the_large_cell": -0.17}, "below_conduction_band_in_HSE06_eV": 5.36}], "parts_alone": {"Be_C": {"stable_charges_in_HSE06": [1, 0, -1, -2], "charge_transition_levels": [{"transition": "(+1/0)", "above_valence_band_eV": {"HSE06": 0.09, "r2SCAN": -0.14, "r2SCAN_in_the_large_cell": -0.05}, "below_conduction_band_in_HSE06_eV": 5.21}, {"transition": "(0/-1)", "above_valence_band_eV": {"HSE06": 1.07, "r2SCAN": 0.73, "r2SCAN_in_the_large_cell": 0.73}, "below_conduction_band_in_HSE06_eV": 4.23}, {"transition": "(-1/-2)", "above_valence_band_eV": {"HSE06": 2.24, "r2SCAN": 1.82, "r2SCAN_in_the_large_cell": 1.84}, "below_conduction_band_in_HSE06_eV": 3.07}]}, "S_C": {"stable_charges_in_HSE06": [2, 1, 0, -1], "charge_transition_levels": [{"transition": "(+2/+1)", "above_valence_band_eV": {"HSE06": 2.47, "r2SCAN": 1.88, "r2SCAN_in_the_large_cell": 1.86}, "below_conduction_band_in_HSE06_eV": 2.84}, {"transition": "(+1/0)", "above_valence_band_eV": {"HSE06": 3.76, "r2SCAN": 3.28, "r2SCAN_in_the_large_cell": 3.21}, "below_conduction_band_in_HSE06_eV": 1.54}, {"transition": "(0/-1)", "above_valence_band_eV": {"HSE06": 5.21, "r2SCAN": 4.43, "r2SCAN_in_the_large_cell": 4.38}, "below_conduction_band_in_HSE06_eV": 0.09}]}}, "states": [{"method": "HSE06, with r²SCAN's change to the finer mesh in its energy", "charge": 2, "stable_for_fermi_levels_eV": null, "net_spin_μB": 0, "structure": "One Be lies on a 4-fold site of C, with 3 C at 1.58 to 1.68 Å and 1 S at 1.78 Å. One S lies on a 4-fold site of C, with 3 C at 1.70 to 1.71 Å and 1 Be at 1.78 Å. Those two atoms are 1.78 Å apart.", "energy_eV": {"HSE06": -485.05}, "of_which_Kumagai_Oba_correction_eV": 1.118}, {"method": "HSE06, with r²SCAN's change to the finer mesh in its energy", "charge": 1, "stable_for_fermi_levels_eV": null, "net_spin_μB": 1, "structure": "One Be lies on a 4-fold site of C, with 3 C at 1.60 to 1.70 Å and 1 S at 1.79 Å. One S lies on a 4-fold site of C, with 3 C at 1.70 to 1.72 Å and 1 Be at 1.79 Å. Those two atoms are 1.79 Å apart. Its largest moments, in μB, are 0.33 on C and 0.11 on Be.", "energy_eV": {"HSE06": -485.805}, "of_which_Kumagai_Oba_correction_eV": 0.353}, {"method": "HSE06, with r²SCAN's change to the finer mesh in its energy", "charge": 0, "stable_for_fermi_levels_eV": [0.0, 5.02], "net_spin_μB": 0, "structure": "One Be lies on a 4-fold site of C, with 3 C at 1.61 Å and 1 S at 1.76 Å. One S lies on a 4-fold site of C, with 3 C at 1.70 to 1.71 Å and 1 Be at 1.76 Å. Those two atoms are 1.76 Å apart.", "energy_eV": {"HSE06": -485.858}, "of_which_Kumagai_Oba_correction_eV": 0, "nearest_atoms": ["Be -0.51 0.51 -0.51", "S 0.51 -0.51 0.51", "C 0.63 1.32 -1.32", "C -1.32 -0.63 -1.32", "C -1.32 1.32 0.63", "C -0.42 -1.52 1.52", "C 1.52 0.42 1.52", "C 1.52 -1.52 -0.42"]}, {"method": "HSE06, with r²SCAN's change to the finer mesh in its energy", "charge": -1, "stable_for_fermi_levels_eV": [5.02, 5.3], "net_spin_μB": 1, "structure": "One Be lies on a 4-fold site of C, with 3 C at 1.61 to 1.62 Å and 1 S at 1.77 Å. One S lies on a 4-fold site of C, with 3 C at 1.71 to 1.74 Å and 1 Be at 1.77 Å. Those two atoms are 1.77 Å apart. Its largest moments, in μB, are 0.32 on S, 0.13 on C and 0.13 on C.", "energy_eV": {"HSE06": -480.833}, "of_which_Kumagai_Oba_correction_eV": 0.222, "nearest_atoms": ["Be 0.49 -0.49 0.55", "S -0.49 0.49 -0.55", "C 1.32 -1.32 -0.55", "C -0.62 -1.32 1.38", "C 1.32 0.62 1.38", "C -1.60 -0.48 -1.43", "C 0.48 1.60 -1.43", "C -1.50 1.50 0.45"]}, {"method": "HSE06, with r²SCAN's change to the finer mesh in its energy", "charge": -2, "stable_for_fermi_levels_eV": null, "net_spin_μB": 0, "structure": "One Be lies on a 4-fold site of C, with 3 C at 1.61 to 1.63 Å and 1 S at 1.81 Å. One S lies on a 4-fold site of C, with 3 C at 1.74 to 1.75 Å and 1 Be at 1.81 Å. Those two atoms are 1.81 Å apart.", "energy_eV": {"HSE06": -475.012}, "of_which_Kumagai_Oba_correction_eV": 1.034}], "search": {"charges_tried": [-2, -1, 0, 1, 2, 3, 4], "r2SCAN_relaxations_in_the_small_cell": 260, "r2SCAN_relaxations_in_the_main_cell": 8, "HSE06_relaxations": 6}, "host_crystal": {"lattice": "relaxed in r²SCAN", "primitive_cell_Å": ["0.0000 1.7800 -1.7800", "-1.7800 -1.7800 0.0000", "0.0000 1.7800 1.7800"], "atoms_Å": ["C -1.3350 0.4450 -1.3350", "C -0.4450 1.3350 1.3350"], "static_permittivity_in_r2SCAN_xx_yy_zz": [5.8, 5.8, 5.8], "supercells": {"small": {"atoms": 96, "nearest_image_Å": 8.7}, "main": {"atoms": 216, "nearest_image_Å": 10.7, "matrix": [[-3, 0, 3], [-3, 0, -3], [-3, -6, -3]], "k_point": [0.23, -0.23, -0.25]}, "large": {"atoms": 512, "nearest_image_Å": 14.2}}}, "notes_on_the_results": {"notes_with_values_in_HSE06_unless_they_name_another_method": ["Be_C(0) has another spin within 0.1 eV, so its spin is undecided."]}, "run_times": ["search of many r²SCAN relaxations, four at a time, in the small cell, 11 runs (96 atoms): 346 to 603 s each on 16 vCPUs (AMD EPYC).", "r²SCAN relaxation, in the main cell, 12 runs: 29 to 115 s each on 8 vCPUs (AMD EPYC).", "HSE06 band edges, in the primitive cell (2 atoms): 8 s on 32 vCPUs (AMD EPYC).", "r²SCAN band edges, in the primitive cell, 2 runs (2 atoms): 6 to 27 s each on 32 vCPUs (AMD EPYC).", "HSE06 relaxation, in the main cell, 7 runs: 4 to 13 s each on one H100.", "r²SCAN single point, in the main cell on 2×2×2 k-points, 16 runs: 36 to 135 s each on 16 vCPUs (AMD EPYC, Intel Xeon).", "r²SCAN single point, in the main cell, 6 runs: 25 to 54 s each on 8 vCPUs (AMD EPYC).", "r²SCAN relaxation, in the large cell: 44 s on 32 vCPUs (AMD EPYC).", "r²SCAN relaxation, in the large cell, 3 runs: 5 to 13 s each on one H100."]}